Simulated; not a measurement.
{"formula": "BaSe", "space_group": "Fm-3m", "property": "the elastic constants, and the bulk, shear and Young's moduli", "method": {"name": "small strains, starting from the crystal as relaxed in r²SCAN", "program": "our DFT code", "run_in": "r²SCAN", "as_run": ["Our DFT code strained the relaxed crystal, in r²SCAN."], "in_general": "The cell is strained slightly along each independent direction, its atoms are relaxed, and the elastic constants are read from the stresses, in the ground state's own method and magnetic order. The moduli are Hill's means for a dense polycrystal at 0 K. They say how a perfect crystal gives at first, and nothing of when it yields or breaks. Our DFT code, VASP or ABINIT gives the forces and stresses, and our own scripts fit the constants to them. Outside our DFT code they also relax the atoms, and they correct VASP's stress for its cutoff."}, "notes": ["Our DFT code strained the relaxed crystal, in r²SCAN."], "structure": {"cell": {"a": 6.647}, "sites": [["Ba", "4a", 0, 0, 0], ["Se", "4b", 0.5, 0.5, 0.5]], "relaxed_in": "r²SCAN", "starting_structure": "a measured one from the Crystallography Open Database"}, "values": {"bulk_modulus_in_GPa": 39, "shear_modulus_in_GPa": 23, "Young's_modulus_in_GPa": 57}, "notes_on_the_results": {"notes": ["Elastic constants in GPa (atoms relaxed under strains of about 1%): C₁₁ = 88.2, C₁₂ = 14.0, C₄₄ = 16.4.", "A polycrystal, by Hill's mean: bulk modulus 38.7 GPa, shear modulus 22.9 GPa, Young's modulus 57.4 GPa, Poisson's ratio 0.25."]}, "run_times": {"this_calculation": ["Our DFT code, r²SCAN relaxation in a fixed cell for the elastic constants, 2 runs (2 atoms, 6×6×6 k-mesh, 1 step): 3 s each on 4 vCPUs (Intel Xeon)."]}}